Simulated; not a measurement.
{"formula": "BePo", "space_group": "F-43m", "property": "orbital make-up of the electronic states", "method": {"name": "r²SCAN, with Löwdin's projections of the states", "program": "our DFT code", "known_error": "In our tests on 61 crystals, our DFT code and VASP agreed within 0.05 eV on a centre and 1 point on a share nine times in ten, but another choice of orbitals often changes a share by 10 to 60% of itself, and typically moves a centre by 0.1 eV, or by 0.3 for an early metal's d and 0.7 for a metal's p."}, "notes": ["Our DFT code projects the states on free atoms' orbitals, made orthogonal by Löwdin's method, and our own script averages over energy, so counts and shares are approximate.", "A shell's centre is the mean energy of the middle 80% of its filled states, over all its element's atoms, and its marks are the means around their 10% and 90% points. Its count includes its share of the bonds, so a formally empty shell has one too.", "Energies are from the valence-band top, and states are counted down to −17 eV. A shell may have gaps between its marks, so its centre is a mean and needn't be a level. Weight in a distant band can pull a mark far out, and the centre too.", "The shares of the highest filled and the lowest empty state are means over any states that are degenerate with them. Those within 0.3 eV can differ, since a flatter band nearby can outweigh that state.", "These states are calculated without spin–orbit coupling, which would split Po 6p.", "The remaining notes are on the crystal's structure and ground state.", "Nearly all the compounds of Po from which the hull is built are copies of like elements' compounds, so a missing competing phase is likelier than usual.", "Without spin–orbit coupling, the gap in r²SCAN of a compound of Pb, Bi or Po can be far wider than the real one, as it is in PbTe and Bi₂Te₃.", "With spin–orbit coupling a gap in r²SCAN is usually too narrow, so it needn't be nearer the real one than the gap without."], "caution": "Some of these results are doubtful; see the notes after them.", "values": {"filled_shells": {"Po 6p": {"electrons_per_atom": 4.0, "centre_eV": -2.86, "lower_mark_eV": -5.0, "upper_mark_eV": -1.1}}, "shares_within_0.3_eV_of_the_valence_band_top_percent": {"Po 6p": 83, "the rest": 17}, "shares_within_0.3_eV_of_the_conduction_band_bottom_percent": {"Po 6p": 2, "the rest": 98}, "shares_of_the_highest_filled_state_percent": {"Po 6p": 87, "the rest": 13}, "shares_of_the_lowest_empty_state_percent": {"the rest": 100}}, "structure": {"cell": {"a": 5.87}, "sites": [["Be", "4a", 0, 0, 0], ["Po", "4c", 0.25, 0.25, 0.25]], "relaxed_in": "r²SCAN", "starting_structure": "a calculated one from the Materials Cloud three-dimensional crystals database, as copied in the data set Massive Atomic Diversity"}, "ground_state": {"method": "r²SCAN", "program": "our DFT code", "energy_above_hull_meV_per_atom": 0, "magnetic_order": "none"}, "repeats": [{"of": "the analysis of the shells", "report": ["Our own script projected VASP's r²SCAN states of our DFT code's structure on free atoms' orbitals, made orthogonal by Löwdin's method, so counts and shares are approximate.", "Filled states per atom, of the shells that this analysis covers, with their centre, and in brackets their mean energies around the 10% and the 90% mark: Po 6p, 4.0 electrons at −2.85 eV (−4.96 to −1.06).", "Energies are from the valence-band top, and states are counted down to −17 eV. A shell may have gaps between its marks, and a little weight in a distant band can pull either one far out."]}, {"of": "the analysis of the band edges", "report": ["Our own script projected VASP's r²SCAN states of our DFT code's structure on free atoms' orbitals, made orthogonal by Löwdin's method, so counts and shares are approximate.", "States within 0.3 eV of the valence-band top: 83% Po 6p and 17% in other orbitals. The highest filled state itself is 87% Po 6p and 13% in other orbitals.", "States within 0.3 eV of the conduction-band bottom: 2% Po 6p and 98% in other orbitals. The lowest empty state itself is 100% in other orbitals.", "The analysis covers only Po 6p, so any other shell, such as the s of Be, counts among the other orbitals, however large its part."]}], "notes_on_the_results": {"notes": ["The rest of the states lies in shells that aren't named, such as most elements' outer s, or in no orbital, as between the atoms. At the conduction-band bottom it is so large that the named shells are a poor description."]}, "run_times": {"this_property": ["Our DFT code, r²SCAN single point with density of states (2 atoms, 8×8×8 k-mesh, 16×16×16 k-mesh for the density of states): 6 s on 4 vCPUs (AMD EPYC)."]}}